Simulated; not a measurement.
{"formula": "TlCoGaO4", "space_group": "Imma", "property": "orbital make-up of the electronic states", "method": {"name": "r²SCAN+U (U = 2.3 eV on Co), with Löwdin's projections of the states", "program": "our DFT code", "known_error": "In our tests on eleven compounds of Cr to Ni, VASP's U, which acts on other orbitals than our DFT code's, gave the d states 1 to 9 points more of the valence edge, in one made the lowest empty state another band's, and moved the d states' centre up by up to 0.4 eV and the anion's p down by up to 0.6 in the five where those were compared, while another choice of orbitals often changes a share by 10 to 60% of itself."}, "notes": ["Our DFT code projects the states on free atoms' orbitals, made orthogonal by Löwdin's method, and our own script averages over energy, so counts and shares are approximate.", "A shell's centre is the mean energy of the middle 80% of its filled states, over all its element's atoms, and its marks are the means around their 10% and 90% points. Its count includes its share of the bonds, so a formally empty shell has one too.", "What a shell has below the lowest energy that is counted, as in the 2s bands of N, O and F, is left out, so its count can be short.", "Energies are from the valence-band top, and states are counted down to −12 eV, or −17 for Tl 6s and Ga 4s. A shell may have gaps between its marks, so its centre is a mean and needn't be a level. Weight in a distant band can pull a mark far out, and the centre too.", "The U lowers the filled states of the shell that it acts on and raises the empty ones, so these figures depend on its size.", "The shares of the highest filled and the lowest empty state are means over any states that are degenerate with them. Those within 0.3 eV can differ, since a flatter band nearby can outweigh that state.", "The rest of the states lies in shells that aren't named, such as most elements' outer s, or in no orbital, as between the atoms. Most metals' empty p shells aren't projected on, so their neighbours' counts and shares take in part of that weight.", "These states are calculated without spin–orbit coupling, which would split Tl 6p.", "The remaining notes are on the crystal's structure and ground state.", "In our tests on oxides, the gap in r²SCAN with a U missed measured ones by 0.5 eV on average, and was about as often too wide as too narrow.", "r²SCAN+U can choose the wrong magnetic order, or give one to a crystal that really has none."], "caution": "The crystal's structure or ground state is in some doubt; see the notes after the results.", "structure": {"cell": {"a": 6.14, "b": 6.269, "c": 8.724}, "sites": [["Tl", "4a", 0, 0, 0], ["Co", "4c", 0.25, 0.25, 0.25], ["Ga", "4e", 0, 0.25, 0.6279], ["O", "8h", 0, 0.0057, 0.2567], ["O", "8i", 0.2389, 0.25, 0.4931]], "relaxed_in": "r²SCAN+U (U = 2.3 eV on Co)", "starting_structure": "a calculated one from the Alexandria database"}, "values": {"filled_shells": {"Tl 6s": {"electrons_per_atom": 0.7, "centre_eV": -5.97, "lower_mark_eV": -7.3, "upper_mark_eV": -3.4}, "Tl 6p": {"electrons_per_atom": 0.7, "centre_eV": -3.89, "lower_mark_eV": -6.2, "upper_mark_eV": -1.9}, "Co 3d": {"electrons_per_atom": 7.2, "centre_eV": -2.54, "lower_mark_eV": -5.0, "upper_mark_eV": -0.3}, "Ga 4s": {"electrons_per_atom": 0.5, "centre_eV": -5.97, "lower_mark_eV": -7.9, "upper_mark_eV": -3.5}, "Ga 4p": {"electrons_per_atom": 0.8, "centre_eV": -3.84, "lower_mark_eV": -6.5, "upper_mark_eV": -1.7}, "O 2p": {"electrons_per_atom": 5.0, "centre_eV": -2.84, "lower_mark_eV": -5.8, "upper_mark_eV": -0.8}}, "shares_within_0.3_eV_of_the_valence_band_top_percent": {"Co 3d": 51, "O 2p": 46, "the rest": 2}, "shares_within_0.3_eV_of_the_conduction_band_bottom_percent": {"Tl 6s": 30, "O 2p": 19, "Ga 4s": 14, "Ga 4p": 2, "Tl 6p": 1, "Co 3d": 1, "the rest": 33}, "shares_of_the_highest_filled_state_percent": {"O 2p": 75, "Co 3d": 24, "the rest": 1}, "shares_of_the_lowest_empty_state_percent": {"Tl 6s": 32, "Ga 4s": 16, "O 2p": 13, "Ga 4p": 1, "Co 3d": 1, "the rest": 38}}, "ground_state": {"method": "r²SCAN+U", "program": "our DFT code", "energy_above_hull_meV_per_atom": 114, "magnetic_order": "antiferromagnetic"}, "notes_on_the_results": {"notes": ["The remaining notes are on the crystal's structure and ground state.", "The electrons with a U may settle in several states, and this is the lowest that a search found in this cell."]}, "run_times": {"this_property": ["Our DFT code, r²SCAN+U single point with density of states (28 atoms, 100 k-points, 567-point k-mesh for the density of states, spin-polarised): 3.3 min on 16 vCPUs (Intel Xeon)."]}}